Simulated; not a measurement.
{"formula": "Ba2Pt3AuGe4", "space_group": "P-4m2", "property": "plasma frequency and Fermi velocity", "method": {"name": "r²SCAN", "program": "The DFT code and BoltzTraP2 26.3.1", "known_error": "In our tests on 28 metals, its plasma frequencies missed the measured ones by 13% in the median and were mostly too high, most of all in the magnets Fe and FeSn, at 1.7 and 2.6 times the measured."}, "notes": ["BoltzTraP2 interpolated the bands from 605 irreducible k-points. The sums over the Fermi surface are at 300 K, without spin–orbit coupling. The plasma frequency is Drude's, unscreened. All electrons are taken to have one mean free path λ, which isn't calculated. Correlations that make electrons heavier are left out."], "structure": {"cell": {"a": 4.57, "c": 10.179}, "sites": [["Ba", "2g", 0, 0.5, 0.2544], ["Pt", "1a", 0, 0, 0], ["Pt", "2g", 0, 0.5, 0.616], ["Au", "1b", 0.5, 0.5, 0], ["Ge", "1c", 0.5, 0.5, 0.5], ["Ge", "1d", 0, 0, 0.5], ["Ge", "2g", 0, 0.5, 0.8727]], "relaxed_in": "r²SCAN", "starting_structure": "a calculated one from the Alexandria database"}, "values": {"plasma_frequency_eV": 4.33, "rms_fermi_velocity_1e5_m_per_s": 5.54, "resistivity_times_mean_free_path_1e-16_ohm_m2": 15.5, "lowest_plasma_frequency_eV": 3.0, "highest_plasma_frequency_eV": 4.87, "resistivity_times_mean_free_path_along_best_axis_1e-16_ohm_m2": 11.9, "resistivity_times_mean_free_path_along_worst_axis_1e-16_ohm_m2": 39.2}, "ground_state": {"method": "r²SCAN", "program": "dft", "energy_above_hull_meV_per_atom": 42, "magnetic_order": "none"}, "notes_on_the_results": {"notes": ["The plasma frequency is 4.87 eV in the ab plane and 3.00 along c, with a root mean square of 4.33. On their own k-mesh, these sums have 0.50 states per eV and atom at the Fermi level.", "The resistivity times λ is 11.9 × 10⁻¹⁶ Ω m² in the ab plane and 39.2 along c, with a harmonic mean of 15.5."]}, "run_times": {"this_property": ["r²SCAN single point with band energies (10 atoms, 216 k-points, bands at 50 k-points): 32 s on 4 vCPUs (AMD EPYC).", "r²SCAN single point with band energies, 6 runs (10 atoms, 216 k-points): from 14 s (bands at 105 k-points) to 38 s (bands at 320 k-points) on 16 vCPUs (AMD EPYC), summing to 3.1 min.", "BoltzTraP2, band interpolation and Boltzmann transport, 4 runs (10 atoms, 6 bands): from 5 s (50 irreducible k-points) to 7 s (605 irreducible k-points) on 4 vCPUs (AMD EPYC), summing to 22 s.", "Together these used 53 vCPU-minutes."]}}